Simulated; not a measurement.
{"material": "amorphous Ta₇₂Ba₂₈ oxide", "nominal_atomic_percent": {"Ba": 9.09, "O": 67.53, "Ta": 23.38}, "how_its_cells_were_made": "The learned potential PET-MAD-S 1.6 cooled 6 melts of about 103 atoms (starting temperature 4200 to 4500 K) at 93 to 99 K/ps, with its pressure corrected to DFT's, to 45% of their starting temperature, and then to 300 K in a few ps. VASP, in r²SCAN+rVV10 without spin, then relaxed each glass's atoms and volume at 0 K. Springs kept the hot anions from pairing. So fast a quench leaves more disorder than a real glass has, and the composition may really crystallise or unmix.", "cell": "Number 2 of 6. One cell's values scatter about the glass's.", "atoms_in_the_cell": {"Ba": 9, "O": 69, "Ta": 24}, "structure": {"method": "A learned potential's quench, last relaxed in r²SCAN+rVV10 by our DFT code.", "cubic_cell_side_angstrom": 11.501, "positions_angstrom": {"Ba": [[5.74, 0.71, 0.64], [5.3, 8.25, 7.1], [9.91, 8.35, 5.95], [10.92, 5.37, 10.96], [0.71, 7.86, 2.3], [1.54, 1.22, 10.24], [8.0, 7.64, 1.74], [7.21, 0.12, 4.95], [2.43, 2.61, 5.32]], "O": [[7.67, 9.54, 6.76], [2.97, 9.21, 3.16], [7.16, 1.83, 3.05], [9.7, 11.42, 5.8], [6.29, 3.75, 9.81], [4.02, 11.5, 2.89], [0.81, 9.37, 9.29], [3.17, 8.67, 8.75], [1.3, 7.8, 6.89], [5.15, 5.41, 6.5], [1.88, 2.67, 7.93], [8.52, 10.24, 3.02], [2.71, 11.42, 8.04], [5.79, 11.0, 8.13], [9.55, 9.78, 8.88], [7.44, 4.3, 7.39], [7.04, 8.76, 9.34], [6.13, 6.24, 8.69], [3.66, 6.93, 10.99], [0.36, 10.24, 6.57], [1.68, 3.89, 10.29], [0.15, 1.42, 6.19], [4.4, 0.59, 5.79], [10.12, 9.29, 0.96], [4.38, 4.27, 0.35], [8.77, 5.06, 9.54], [0.81, 10.8, 1.75], [3.14, 0.49, 0.51], [5.6, 8.85, 1.83], [10.83, 11.1, 10.79], [0.15, 2.66, 0.82], [10.09, 5.48, 5.91], [7.14, 6.14, 11.12], [9.36, 7.71, 10.46], [2.18, 5.04, 6.66], [8.21, 0.64, 7.65], [11.17, 4.62, 8.32], [11.05, 9.78, 3.87], [3.72, 7.19, 5.05], [3.78, 6.63, 2.42], [3.77, 4.69, 8.95], [2.67, 9.25, 0.27], [1.7, 6.27, 9.56], [9.27, 0.62, 1.08], [3.78, 4.61, 4.2], [9.73, 6.85, 3.57], [4.38, 1.27, 9.78], [6.8, 4.11, 4.64], [0.82, 6.35, 4.41], [0.35, 3.66, 3.9], [8.69, 6.75, 7.74], [9.01, 2.83, 10.82], [9.12, 3.93, 3.63], [9.5, 3.03, 6.81], [0.45, 7.88, 11.18], [10.49, 1.36, 9.03], [3.07, 9.61, 6.11], [2.07, 5.16, 1.06], [7.87, 0.08, 10.26], [1.87, 0.06, 4.54], [2.7, 3.15, 2.45], [11.22, 5.29, 2.08], [8.4, 4.77, 1.35], [5.22, 9.6, 4.56], [6.72, 3.04, 0.86], [10.7, 0.8, 3.39], [5.71, 4.73, 2.55], [6.15, 7.04, 4.02], [5.01, 2.62, 7.46]], "Ta": [[7.71, 6.97, 9.47], [7.79, 10.39, 8.39], [11.44, 11.42, 4.88], [10.07, 10.8, 2.27], [10.63, 9.2, 10.5], [3.8, 4.74, 2.17], [10.0, 1.32, 7.2], [7.4, 3.6, 2.75], [7.63, 4.18, 11.17], [3.18, 5.13, 10.71], [2.25, 8.06, 10.28], [10.44, 5.19, 4.0], [0.88, 3.73, 2.06], [9.26, 4.85, 7.57], [5.46, 5.37, 4.67], [3.67, 10.81, 4.66], [2.08, 6.64, 5.7], [9.4, 0.97, 10.73], [1.84, 9.74, 7.56], [5.69, 4.32, 8.12], [1.55, 4.37, 8.38], [4.48, 0.82, 8.06], [2.62, 10.65, 1.61], [4.68, 8.21, 3.22]]}}, "density": {"method": "The volume that VASP's r²SCAN+rVV10 gave after the learned potential's quench.", "known_error": "It was 4% from the measured density (root mean square) in 45 oxide glasses and dense films.", "g_per_cm3": 7.29}, "thermal_conductivity": {"method": "Calculated by the harmonic theory of Allen and Feldman, in r²SCAN+rVV10 without spin, by our plane-wave PAW DFT code. That relaxed the cell's atoms again at its volume, to 0.003 eV/Å, and found its force constants by perturbation theory, at 500 eV and Γ. They were interpolated to 4×4×4 wavevectors, with the long-ranged forces of the Born charges. A mode's diffusivity sums its couplings to the others by the heat flux, and we gave that sum's delta function a Gaussian's standard deviation of 0.98 meV, which is four spacings of the lower half of the modes. The modes have Bose–Einstein statistics, and the structure is frozen at every temperature. Anharmonicity, the long free paths of sound waves, any electrons' heat and a film's interfaces are left out.", "known_error": "It usually reads low, and it failed its check on films. For about 55 bulk oxide glasses at room temperature, it gave a median 0.8 of the measured value, and 0.65 to 1.1 for eight in ten. About a quarter of those were measured as diffusivities, which we multiplied by our own heat capacities. For 19 oxide and nitride films the median was 0.8 too, but that range was 0.5 to 1.6, and it predicted the changes between one laboratory's films no better than assuming none. In–Zn and In–Ga–Zn oxides read 0.45 to 0.75, and no oxide of Hf or Zr could be checked. Other temperatures are nearly unchecked, and the cold values can be much lower still, as Si₃N₄'s was at 100 K.", "at_300_k_w_per_m_k": 0.584, "along_x_y_and_z_at_300_k_w_per_m_k": [0.563, 0.514, 0.676], "by_temperature_w_per_m_k": {"100 K": 0.326, "150 K": 0.424, "200 K": 0.495, "250 K": 0.547, "300 K": 0.584, "400 K": 0.632, "500 K": 0.659, "600 K": 0.676}}, "dielectric_response": {"method": "Perturbation theory in r²SCAN+rVV10 by our DFT code, on a shifted 2×2×2 mesh, with the ions' part from the harmonic modes at Γ. One soft mode can dominate that part in a cell.", "known_error": "These weren't themselves checked against measurements. In 356 oxide cells both constants were a median 2% above those of a method in VASP, whose static constant erred by about 25% against measured oxides. That one was 1.6 to 1.8 times too high for five of nine films with much La or Zr, and only 0.4 to 0.6 of the four highest measured constants, those of Nb₂O₅, SrTa₂O₆, LaLuO₃ and a bismuth borate.", "electronic_dielectric_constant": 3.96, "static_dielectric_constant": 17.0, "mean_born_charges_e": {"Ba": 2.86, "O": -2.37, "Ta": 5.75}}, "run_times": ["r²SCAN+rVV10 relaxation, perturbation theory with a field and Allen–Feldman sums in our DFT code (102 atoms): 865 s on 16 vCPUs (Intel Xeon)."]}